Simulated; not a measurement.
{"formula": "CaAg4Au8", "space_group": "I4/mmm", "property": "Bader charges", "method": {"name": "r²SCAN, with Bader's analysis of the density", "program": "our DFT code", "known_error": "In our tests on over 100 crystals, our DFT code's and VASP's mean charges of an element differed by 0.01 e in the median, and by about 0.3 e at most, in perchlorates, where our DFT code's match a calculation with all the electrons."}, "notes": ["A Bader charge is not an oxidation state: in a salt it's usually smaller, and in an alloy it also counts how the atoms share the space.", "Our own script averages the atoms' charges, and gives any maximum of the density on a bond between two like atoms of a non-metal or metalloid to those atoms.", "Electrons between the atoms, as in an electride, count as an atom's unless the density has a maximum there.", "The values leave out spin–orbit coupling."], "values": {"mean_charges_e": {"Ca": 1.53, "Ag": 0.17, "Au": -0.28}, "mean_basin_volumes_Å3": {"Ca": 14.4, "Ag": 15.9, "Au": 21.2}}, "structure": {"cell": {"a": 9.396, "c": 5.6}, "sites": [["Ca", "2a", 0, 0, 0], ["Ag", "8f", 0.25, 0.25, 0.25], ["Au", "8i", 0.3453, 0, 0], ["Au", "8j", 0.2842, 0.5, 0]], "relaxed_in": "r²SCAN", "starting_structure": "a calculated one from the Alexandria database"}, "ground_state": {"method": "r²SCAN", "program": "our DFT code", "energy_above_hull_meV_per_atom": 71, "magnetic_order": "none"}, "run_times": {"this_property": ["Our DFT code, r²SCAN single point with Bader charges (13 atoms, 360 k-points): 57 s on 4 vCPUs (Intel Xeon)."]}}